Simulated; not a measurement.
{"formula": "PuOF2", "space_group": "C2/c", "property": "effective masses", "method": {"name": "r²SCAN without spin–orbit coupling or phonons, as the bare bands' conductivity masses, averaged over each edge's carriers at 300 K", "program": "The DFT code and BoltzTraP2 26.3.1"}, "notes": ["A carrier's mass is the harmonic mean over directions.", "The distance to the next band is the least at one k-point, among the states within 0.1 eV of the edge.", "A density-of-states mass is that of one band with both spins which would hold as many carriers.", "The moments are held in their order, which a real crystal may have lost at 300 K. Another order, even of nearly the same energy, can halve or double a heavy mass.", "In reality an actinide's 5f bands are much changed by spin–orbit coupling and by correlation, which are left out, so the figures for any edge that is made of them are only a rough guide.", "The remaining notes are on the crystal's structure and ground state.", "A partly filled 5f shell has several states in r²SCAN, and a calculation can end in one that is up to 0.1 eV per atom above the lowest, with another gap and another ranking of the magnetic orders.", "r²SCAN puts the filled 5f levels of plutonium too high and the empty ones too low, so the real gap may be much wider than r²SCAN's, as it was by 1.5 to 2 eV in our tests of three dioxides.", "r²SCAN can choose the wrong magnetic order, or give one to a crystal that really has none."], "caution": "Some of these results are doubtful; see the notes after them.", "values": {"electron_mass_mₑ": 9.0, "electron_masses_by_direction_mₑ": {"at 10° from c": 5.0, "along b": 13, "at 10° from the normal to the bc plane": 18}, "electron_density_of_states_mass_mₑ": 5.1, "effective_density_of_conduction_states_at_300_K_per_cm3": 2.9e+20, "conduction_bottom_at": "Γ", "distance_to_the_next_conduction_band_of_its_spin_eV": 0.16, "distance_to_the_conduction_bottom_of_the_other_spin_eV": 1.05, "hole_mass_mₑ": 3.1, "hole_masses_by_direction_mₑ": {"at 3° from the normal to the ab plane": 1.4, "along b": 7.0, "at 3° from a": 7.8}, "hole_density_of_states_mass_mₑ": 2.5, "effective_density_of_valence_states_at_300_K_per_cm3": 9.7e+19, "valence_top_at": "Γ", "distance_to_the_next_valence_band_of_its_spin_eV": 0.15, "distance_to_the_valence_top_of_the_other_spin_eV": 1.54}, "structure": {"cell": {"a": 7.12, "b": 9.195, "c": 4.257, "beta": 111.84}, "sites": [["Pu", "4e", 0, 0.1554, 0.25], ["O", "4e", 0, 0.9128, 0.25], ["F", "8f", 0.1622, 0.3569, 0.5636]], "relaxed_in": "r²SCAN", "starting_structure": "a calculated one from the Alexandria database"}, "ground_state": {"method": "r²SCAN", "program": "dft", "energy_above_hull_meV_per_atom": 86, "magnetic_order": "ferromagnetic", "kind_of_order_is_decided_in_this_method": false}, "notes_on_the_results": {"notes": ["The gap of these bands, 0.99 eV, is well under HSE06's, 2.77, so their edges may be other states than the real ones, or have other shapes.", "The remaining notes are on the crystal's structure and ground state.", "The ground state's moments on plutonium are the spins alone, without the orbital moments that spin–orbit coupling brings. The real moments on plutonium, and their order, may be quite different, or they may vanish.", "The magnetic order is undecided, since the states that were compared may fill their orbitals differently."], "on_the_method": {"known_error": "We have no test on magnets or on bands as narrow as its electrons' and holes', whose masses depend strongly on the functional, and whose real carriers often hop as small polarons."}}, "run_times": {"this_property": ["r²SCAN single point with band energies, 5 runs (8 atoms, 324 k-points, spin-polarised): from 44 s (bands at 291 k-points) to 61 s (bands at 126 k-points) on 16 vCPUs (Intel Xeon), summing to 4.2 min.", "BoltzTraP2, band interpolation and Boltzmann transport (8 atoms, 7 bands, 591 irreducible k-points): 10 s on 4 vCPUs (AMD EPYC).", "Together these used 68 vCPU-minutes."]}}